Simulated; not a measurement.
{"formula": "C2H6O", "space_group": "Pc", "property": "effective masses", "method": {"name": "r²SCAN+rVV10 without spin–orbit coupling or phonons, as the bare bands' conductivity masses, averaged over each edge's carriers at 300 K", "program": "The DFT code and BoltzTraP2 26.3.1"}, "notes": ["A carrier's mass is the harmonic mean over directions.", "The distance to the next band is the least at one k-point, among the states within 0.1 eV of the edge.", "Coordinates of k are in the reciprocal axes of the conventional cell.", "The remaining notes are on the crystal's structure and ground state.", "In a crystal of molecules, the gap in r²SCAN+rVV10 was typically 35 to 45% narrower than by G₀W₀ in our tests."], "caution": "Some of these results are doubtful; see the notes after them.", "structure": {"cell": {"a": 5.21, "b": 6.717, "c": 8.084, "beta": 104.67}, "sites": [["C", "2a", 0, 0.1932, 0], ["C", "2a", 0.2057, 0.2288, 0.9004], ["C", "2a", 0.5251, 0.2353, 0.5475], ["C", "2a", 0.5801, 0.2722, 0.3755], ["H", "2a", 0.0588, 0.0699, 0.0898], ["H", "2a", 0.1426, 0.3463, 0.8054], ["H", "2a", 0.2352, 0.0934, 0.8328], ["H", "2a", 0.3136, 0.211, 0.5329], ["H", "2a", 0.3959, 0.2716, 0.9859], ["H", "2a", 0.4596, 0.3962, 0.31], ["H", "2a", 0.585, 0.364, 0.6312], ["H", "2a", 0.5283, 0.1407, 0.2933], ["H", "2a", 0.6352, 0.1054, 0.6091], ["H", "2a", 0.8092, 0.1523, 0.913], ["H", "2a", 0.8933, 0.3342, 0.2876], ["H", "2a", 0.9301, 0.481, 0.0242], ["O", "2a", 0.8565, 0.3148, 0.4006], ["O", "2a", 0.9677, 0.3625, 0.0994]], "relaxed_in": "r²SCAN+rVV10", "starting_structure": "a measured one from the Crystallography Open Database"}, "values": {"electron_mass_mₑ": 2.7, "electron_masses_by_direction_mₑ": {"along b": 1.8, "at 18° from [101]": 2.1, "at 7° from [10−1]": 12}, "electron_density_of_states_mass_mₑ": 4.5, "effective_density_of_conduction_states_at_300_K_per_cm3": 2.4e+20, "conduction_bottom_at": "Γ", "distance_to_the_next_conduction_band_eV": 0.22, "hole_mass_mₑ": 7.5, "hole_masses_by_direction_mₑ": {"at 17° from [101]": 3.1, "along b": 22, "at 8° from [10−1]": 26}, "hole_density_of_states_mass_mₑ": 9.1, "effective_density_of_valence_states_at_300_K_per_cm3": 6.9e+20, "valence_top_at": "zone-boundary point k = (0, 0.5, 0)", "distance_to_the_next_valence_band_eV": 0.04}, "ground_state": {"method": "r²SCAN+rVV10", "program": "dft", "energy_above_hull_meV_per_atom": 95, "magnetic_order": "none"}, "notes_on_the_results": {"notes": ["A check of the slopes at some points suggests that the interpolation makes the holes about 11% too heavy.", "The remaining notes are on the crystal's structure and ground state.", "Its volume ends 8% smaller than in the measured structure from which it began. The calculation leaves out thermal and zero-point expansion."], "on_the_method": {"known_error": "We have no test on crystals of molecules or on bands as narrow as its holes', whose masses depend strongly on the functional, and whose real carriers often hop as small polarons."}}, "run_times": {"this_property": ["r²SCAN+rVV10 single point with band energies, 6 runs (36 atoms, 36 k-points): from 13 s (bands at 63 k-points) to 28 s (bands at 320 k-points) on 16 vCPUs (AMD EPYC), summing to 2.2 min.", "BoltzTraP2, band interpolation and Boltzmann transport (36 atoms, 6 bands, 709 irreducible k-points): 31 s on 4 vCPUs (AMD EPYC).", "Together these used 37 vCPU-minutes."]}}